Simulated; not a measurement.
{"formula": "Cs2Tl3F5", "space_group": "C2/m", "property": "electric field gradients and quadrupole couplings", "method": {"name": "r²SCAN", "program": "dft", "known_error": "In our tests on 74 crystals, 83 quadrupole couplings of various elements lay typically 10% from the measured ones, and within 25% four times in five, though small ones can be far off."}, "notes": ["The gradients are for atoms at rest. Vzz is the tensor's principal value of largest size. A coupling is the size of eQVzz/h, for the isotope's tabulated quadrupole moment Q (Stone, IAEA, INDC(NDS)-0833, 2021). A site's number counts its element's sites in the structure's order.", "Spin–orbit coupling is left out, which can move the gradients at and beside Tl. In our tests it moved some heavy elements' by next to nothing, and Bi's in Bi₂Se₃ by over half.", "We haven't compared a gradient at Tl1 and Tl2 with measurement, so the known error doesn't cover it.", "The remaining notes are on the crystal's structure and ground state.", "Without spin–orbit coupling, the gap in r²SCAN of a halide of Tl or Pb is typically about 10% too narrow.", "With spin–orbit coupling a gap in r²SCAN is usually too narrow, so it needn't be nearer the real one than the gap without."], "caution": "Some of these results are doubtful; see the notes after them.", "values": {"sites": {"Cs": {"Vzz_1e21_V_per_m2": 1.14, "asymmetry": 0.17, "Vzz_axis": "at 40° to its shortest bond (to F)", "isotope": "133Cs", "quadrupole_coupling_size_MHz": 0.094, "highest_NQR_line_MHz": 0.02}, "Tl1": {"Vzz_1e21_V_per_m2": -2.77, "asymmetry": 0.41}, "Tl2": {"Vzz_1e21_V_per_m2": 9.15, "asymmetry": 0.62}, "F1": {"Vzz_1e21_V_per_m2": 2.4, "asymmetry": 0.39}, "F2": {"Vzz_1e21_V_per_m2": -0.33, "asymmetry": 0.83}, "F3": {"Vzz_1e21_V_per_m2": 0.4, "asymmetry": 0.9}}}, "structure": {"cell": {"a": 14.29, "b": 4.01, "c": 10.268, "beta": 125.52}, "sites": [["Cs", "4i", 0.1738, 0, 0.7692], ["Tl", "2a", 0, 0, 0], ["Tl", "4i", 0.3877, 0, 0.6279], ["F", "2d", 0, 0.5, 0.5], ["F", "4i", 0.2005, 0, 0.302], ["F", "4i", 0.408, 0, 0.0897]], "relaxed_in": "r²SCAN", "starting_structure": "a calculated one from the Alexandria database"}, "ground_state": {"method": "r²SCAN", "program": "dft", "energy_above_hull_meV_per_atom": 45, "magnetic_order": "none"}, "notes_on_the_results": {"notes": ["Where the asymmetry is near 1, Vzz's sign and axis say little."]}, "run_times": {"this_property": ["r²SCAN single point with electric field gradients (10 atoms, 180 k-points): 43 s on 4 vCPUs (Intel Xeon)."]}}